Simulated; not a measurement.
{"formula": "Fe2AlGe", "space_group": "P4/mmm", "property": "magnetocrystalline anisotropy and orbital moments", "method": {"name": "r²SCAN with spin–orbit coupling, in the projected form, by second variation, summed by tetrahedra, without the spins' canting", "program": "dft", "known_error": "On 20 ferromagnetic metals in our tests, given their measured structures and orders, it had the measured easy direction for 16 and the anisotropy constant within a factor of two for 10, but another order can reverse its sign. r²SCAN has no unique form for spins that can tilt. On 60 random magnets with small cells, in the DFT code but with smearing, older PAW data and coarser k-meshes, the spin–orbit part in its multicollinear form, which we trust less, differed from the projected form's by a median of 21%, and had the other sign for 6."}, "notes": ["In the calculated order, spins are opposed in all of the Fe–Fe pairs at 2.86 Å and in none at 3.00 Å. The real crystal's pattern can be another.", "The anisotropy is for 0 K, and includes the dipolar energy. We haven't tested the orbital moments against measurements.", "The remaining notes are on the crystal's structure and ground state.", "r²SCAN puts the magnetic metals Cr, Fe and Co too low in energy beside many of their compounds, so one that has been made can seem unstable, most of all where that element is among its competing phases.", "r²SCAN can give a metal moments that are too large, or that the real one lacks, and can choose the wrong order."], "caution": "The crystal's structure or ground state is in some doubt; see the notes after the results.", "structure": {"cell": {"a": 4.04, "c": 3.002}, "sites": [["Fe", "2e", 0, 0.5, 0.5], ["Al", "1a", 0, 0, 0], ["Ge", "1c", 0.5, 0.5, 0]], "relaxed_in": "r²SCAN", "starting_structure": "a calculated one from the Alexandria database"}, "values": {"anisotropy_constant_MJ_per_m3": 2.44, "anisotropy_energy_meV_per_magnetic_atom": 0.37, "easy_axis": "c", "direction_is_clear_of_the_k_point_error": true, "orbital_moments_μB": {"spins along c": {"Fe": 0.069}, "spins along a": {"Fe": 0.046}}}, "ground_state": {"method": "r²SCAN", "program": "dft", "energy_above_hull_meV_per_atom": 175, "magnetic_order": "antiferromagnetic", "kind_of_order_is_decided_in_this_method": false}, "notes_on_the_results": {"notes": ["Spin–orbit coupling is added to the collinear state by second variation. In r²SCAN the spin moments within atomic spheres are Fe ±1.92 μB.", "The easy axis is c. Spins at right angles to it, along a, cost 0.373 meV per magnetic atom more, so K = 2.44 MJ/m³, to within about 0.03 from the k-points and how they are summed.", "In meV per magnetic atom, the energy along a less that along c is made of +0.349 from spin–orbit coupling in second variation with smearing, −0.002 from removing the smearing and +0.027 from the dipolar fields between the atoms (without a sample's shape). Half the change in each element's spin–orbit energy is Fe +0.324, Al −0.001, Ge +0.023. That splits what two elements cause together equally between them, and would add up to the first part if second order were exact.", "Orbital moments are means over a site's atoms, projected on orthogonalised (Löwdin) atomic orbitals, in second variation, and positive where parallel to the atom's spin.", "The dipolar part is summed over the spin density of the run without spin–orbit coupling. It leaves out each atom's field on itself, taking an atom to be all the points that lie nearest to it. With touching spheres as the atoms, it would be +0.024 meV per magnetic atom, in place of +0.027.", "In its projected form, r²SCAN sees the spin density only along the direction that is being tested, so a tilt of the spins away from that direction has no exchange field. Symmetry lets the spins cant when they lie along some of these directions. The projected form leaves out the energy of that canting, which can exceed the whole anisotropy, and reverse its sign.", "The finest k-mesh has 6,912 points. The directions' energies are summed on it by tetrahedra, which have no smearing but converge more slowly with the k-mesh. The density, the spin and orbital moments and the elements' shares have a Gaussian smearing of 0.1 eV. The PAW data and the cutoff, of 561 eV, are the defaults of the DFT code.", "The remaining notes are on the crystal's structure and ground state.", "The magnetic order is undecided, since a last start reached a state below the one that is given, and no other orders were tried there.", "Relaxed from the opposed order's symmetrised structure and larger moments, the crystal reaches a state with parallel spins that lies 33 meV per Fe below the state that is given."]}, "run_times": {"this_property": ["r²SCAN single point (4 atoms, 864 k-points, spin-polarised): 19 s on 4 vCPUs (Intel Xeon).", "NumPy and SciPy, dipolar sum over the spin density: 2 s on 4 vCPUs (Intel Xeon).", "r²SCAN single point with force-theorem magnetic anisotropy, continued from the converged state (4 atoms, 864 k-points, 6,912-point k-mesh for the non-self-consistent bands, spin-polarised): 2.4 min on 4 vCPUs (Intel Xeon).", "Together these used 11 vCPU-minutes."]}}